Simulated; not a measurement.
{"formula": "Na2CdGe2S6", "space_group": "Cc", "property": "refractive index and optical absorption", "method": {"name": "r²SCAN by independent particles, moved to HSE06's gap, without excitons, local fields, phonons or spin–orbit coupling", "program": "dft", "known_error": "In our tests on 54 crystals with direct gaps over 1.2 eV, it missed the refractive index measured below the gap by 3% on average, while Abbe numbers were about a quarter too high, and absorption near the edge was often only half the measured."}, "notes": ["The onsets share the error of HSE06's gap. In our tests on 150 semiconductors to which it gave 1 to 4 eV, HSE06 missed the measured gap by 0.3 eV on average, and was up to about 1 eV too narrow in ionic ones.", "The remaining notes are on the crystal's structure and ground state.", "The gap in r²SCAN is typically 20 to 30% too narrow, by our tests."], "structure": {"cell": {"a": 7.338, "b": 12.692, "c": 11.657, "beta": 98.74}, "sites": [["Na", "4a", 0, 0.0091, 0], ["Na", "4a", 0.109, 0.3001, 0.6366], ["Cd", "4a", 0.1693, 0.2503, 0.2895], ["Ge", "4a", 0.0419, 0.6385, 0.512], ["Ge", "4a", 0.3565, 0.0234, 0.7637], ["S", "4a", 0.0962, 0.0553, 0.2746], ["S", "4a", 0.1125, 0.4327, 0.8468], ["S", "4a", 0.304, 0.3417, 0.1265], ["S", "4a", 0.3497, 0.1864, 0.8159], ["S", "4a", 0.3707, 0.2804, 0.485], ["S", "4a", 0.3908, -0.0012, 0.575]], "relaxed_in": "r²SCAN", "starting_structure": "a measured one from the Crystallography Open Database"}, "values": {"refractive_index_at_long_wavelengths": 2.15, "electronic_permittivity": 4.61, "refractive_index_at_589_nm": 2.24, "refractive_index_at_589_nm_by_polarisation": {"at 40° from a": 2.22, "at 48° from c": 2.24, "along b": 2.25}, "birefringence_at_long_wavelengths": 0.026, "birefringence_at_589_nm": 0.029, "abbe_number": 17, "onset_of_direct_absorption_at_1_per_μm_eV": 3.57, "onset_above_band_gap_eV": 0.14, "onset_of_direct_absorption_at_10_per_μm_eV": 4.01, "direct_absorption_at_589_nm_per_μm": 0, "efficiency_of_an_ideal_solar_cell_0.5_μm_thick_by_direct_absorption_percent": 1.0}, "ground_state": {"method": "r²SCAN", "program": "dft", "energy_above_hull_meV_per_atom": 0, "magnetic_order": "none"}, "notes_on_the_results": {"notes": ["Every transition is moved up by 0.63 eV, which makes the least direct gap 3.43 eV, as in HSE06. That is also its band gap.", "The transition across r²SCAN's least direct gap, at Γ, is allowed: its Kane energy 2|p|²/m is 1.02 eV, as a mean over polarisations.", "Some polarisation reaches 1 per μm at 3.47 eV, and at 3.71 eV all of them do, a spread of 0.24 eV. The first polarisation lies nearly perpendicular to the ab plane and the last along b, 90° apart.", "Up to 10 eV, the mean ε₂, smoothed, has a peak of 7.2 at 6.7 eV."]}, "run_times": {"this_property": ["HSE06 single point with band energies (22 atoms, 18 k-points, bands at 5 k-points): 51 s on 16 vCPUs (AMD EPYC).", "r²SCAN single point with independent-particle optics, 2 runs (22 atoms, 45 k-points): 12 s (1 k-point for the optics, 44 empty bands) and 2.9 min (98 empty bands) on 16 vCPUs (AMD EPYC).", "Together these used 63 vCPU-minutes."]}}